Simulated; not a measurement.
{"formula": "Cs2TeF6", "space_group": "P-3m1", "property": "relaxed structure and formation energy", "method": {"name": "r²SCAN", "program": "dft", "known_error": "On oxides and halides in our tests, it missed measured formation enthalpies by 0.07 eV per atom and volumes by 1% on average. Its competing phases and elements may have used any of our builds. Put on one zero, their energies agreed within 0.13 meV per atom in nine of ten, but about one magnetic run in fifty ended in another state."}, "notes": ["A learned potential took the relaxation's first steps, and DFT finished it. No distortion of lower symmetry was looked for, except any that an order of spins or orbitals brings, so the crystal may be unstable against one.", "The values with spin–orbit coupling rest on a further run, with no atom moved. All the others leave it out.", "The hull is built from a list of measured and predicted phases of these elements, in the same method. Most of those were relaxed by a learned potential and then loosely by DFT, which in a few left the potential's cell as it was.", "The formation energy is relative to bcc Cs, trigonal Te and F₂ molecules.", "The gap of a halide in r²SCAN is typically 25 to 35% too narrow, by our tests.", "With spin–orbit coupling a gap in r²SCAN is usually too narrow, so it needn't be nearer the real one than the gap without."], "values": {"formation_energy_eV_per_atom": -2.626, "energy_above_hull_meV_per_atom": 36, "cohesive_energy_eV_per_atom": 3.62, "band_gap_eV": 4.23, "gap_is_direct": false, "least_direct_gap_eV": 4.32, "density_g_per_cm3": 4.64, "volume_Å3_per_atom": 20.17, "magnetic_order": "none", "formation_energy_with_spin_orbit_eV_per_atom": -2.617, "band_gap_with_spin_orbit_eV": 4.06, "least_direct_gap_with_spin_orbit_eV": 4.15, "dimensions_of_bonding": 3, "is_polar": false, "nearest_neighbours_Å": {"Te–F": 2.09, "Cs–F": 3.1}, "neighbours": {"Cs": "12 F (3 at 3.10, 6 at 3.26 and 3 at 3.28 Å) [CsF₁₂ anticuboctahedron]", "Te": "6 F at 2.09 Å [TeF₆ octahedron, angles 86 to 94°]", "F": "1 Te at 2.09 Å and 4 Cs (1 at 3.10, 2 at 3.26 and 1 at 3.28 Å)"}, "lowest_mixture_of_other_formulas": [{"formula": "CsTeF5", "space_group": "Pnma", "share_of_atoms": 0.778, "formation_energy_eV_per_atom": -2.588, "structure_is_from": "the Materials Project"}, {"formula": "CsF", "space_group": "Fm-3m", "share_of_atoms": 0.222, "formation_energy_eV_per_atom": -2.856, "structure_is_from": "the Materials Project"}], "energy_above_that_mixture_meV_per_atom": 21}, "structure": {"cell": {"a": 6.477, "c": 4.997}, "sites": [["Cs", "2d", "1/3", "2/3", 0.2983], ["Te", "1a", 0, 0, 0], ["F", "6i", 0.1568, 0.8432, 0.7757]], "relaxed_in": "r²SCAN", "before_relaxation": {"source": "a calculated one, made by putting other elements into a structure from the Materials Project or the Crystallography Open Database and relaxing it with the learned potential PET-OMat", "space_group": "P-3m1", "cell": {"a": 6.582, "c": 5.21}, "sites": [["Cs", "2d", "1/3", "2/3", 0.3088], ["Te", "1a", 0, 0, 0], ["F", "6i", 0.1548, 0.8452, 0.7802]]}}, "notes_on_the_results": {"notes": ["The crystal lies 36 meV per atom above another structure of this formula, one from our own calculations in space group P31c. That structure has a formation energy of −2.662 eV per atom and 21.4 Å³ per atom, and is listed with 18 atoms in its primitive cell. On its own mesh of k-points, that structure's gap is 5.0 eV in r²SCAN.", "No moments survive from a start with parallel spins.", "The band gap is indirect, from K to a point near k = (0, 0, 0.33). The least direct gap lies at A. Here k is in the reciprocal axes of the conventional cell."]}, "run_times": {"relaxation_and_ground_state": ["r²SCAN single point, 3 runs (9 atoms): from 5 s (36 k-points) to 12 s (60 k-points, spin-polarised) on 4 vCPUs (Intel Xeon), summing to 25 s.", "r²SCAN relaxation (9 atoms, 60 k-points, 5 steps): 14 s on 4 vCPUs (Intel Xeon).", "r²SCAN single point with band energies, 2 runs (9 atoms, 60 k-points): 13 s (bands at 25 k-points) and 23 s (bands at 70 k-points) on 4 vCPUs (Intel Xeon).", "r²SCAN+SOC single point with band energies (9 atoms, 36 k-points, bands at 11 k-points): 13 s on 4 vCPUs (Intel Xeon).", "r²SCAN+SOC single point with band energies (9 atoms, 36 k-points, with a search for the band edges over many further k-points): 5 s on 16 vCPUs (Intel Xeon).", "Together these used 7.2 vCPU-minutes."]}}